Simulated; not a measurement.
{"property": "hyperfine couplings of a paramagnetic defect, as ESR and ENDOR would see them", "host": "3C-SiC", "formula": "SiC", "defect": "Co on a site of Si", "symbol": "Co_Si", "charge": -2, "spin_S": "3/2", "method": "Every coupling is calculated by DFT, and not measured, in the plane-wave PAW program VASP 6.6.1 (a patched build), with the tensors as in Szász, Hornos, Marsman and Gali (Phys. Rev. B 88, 075202). Each is under its method's name: the screened hybrid HSE06; DD-PBE0, an unscreened hybrid with a share of 1/ε∞ = 0.153 of exact exchange (with ε∞ from r²SCAN in our DFT code); the meta-GGA r²SCAN; or the GGA PBEsol. With less exact exchange a trapped carrier tends to spread further. The cell has 216 sites, on r²SCAN's lattice from our DFT code, with the Γ point alone, a cutoff of 400 eV and the PAW files C, Co_pv and Si_GW. The starting structure and the spin came from an earlier search over sites, shapes and spins, in r²SCAN and HSE06 in our DFT code. HSE06 relaxed it at that spin, aiming at forces under 0.05 eV/Å. Each method was then made self-consistent at that one structure and spin, from HSE06's orbitals. The contact term includes VASP's perturbative term for the core's polarisation at C and Co, which VASP finds with a GGA's potential in every method. It leaves out the frozen core's polarisation at Si. No zero-field splitting is given, since this method can't give one for spins on heavier atoms or on separate anions. The calculation is scalar-relativistic, with no spin–orbit coupling, and so has no g shift and no orbital term. It has no vibrations either. Nuclear spins, moments and abundances are from EasySpin's table, after Stone (IAEA INDC(NDS)-0658 and 0650).", "lab_check": "For transition-metal guests' own nuclei, the method missed its check against 28 measured couplings: HSE06's median error in a coupling's size was 39%, with 8 within 30%. DD-PBE0's was 39%, r²SCAN's 51% and PBEsol's 48%. Even the 16 d³ and d⁵ ions of V to Fe, which have little orbital moment, were all too small in size in HSE06, by 30 to 57%. The 5 d⁷ and d⁸ ions of Co, Ni and Cu, whose orbital term is left out, were all too large, by 15 to 216%. For nuclei other than transition-metal guests' own, the method passed its check against 73 measured couplings of 45 centres: HSE06's median error in a coupling's size was 7%, with 65 within 30%. DD-PBE0's was 7%, r²SCAN's 10% and PBEsol's 19%. HSE06's median error in 16 measured quadrupole couplings' sizes was 8%, and 58 of 71 centres had the point group of their source's model. Signs weren't checked, and many of the measured values were read from abstracts or from others' tables. Another 8 measured centres have no finished calculation.", "known_error": "In tests in HSE06 on a few centres, the largest coupling of the atom with the most spin changed by up to 7% in a cell twice as large (5 centres, in SiC, AlN, Si₃N₄ and HfO₂), by up to 3% with a higher cutoff and finer grids (9 centres), and by under 1% when relaxed further (10). In the first two of those tests, weaker couplings changed by up to 11% and 6%. All of those were at the Γ point. For five more centres in smaller cells of InGaZnO₄, In₂O₃ and ZnO, three of them at a mean-value point, the higher cutoff and finer grids changed none by over 4%. In narrower gaps the spin reaches further, and the errors are larger: for Se⁺ in Si, in PBEsol, 512 sites on a mesh changed the nearest Si's coupling by about 20%, and a weaker one by over a factor of two. Each PAW file was tested on a few small radicals or free ions, against all-electron X2C in PySCF in the same functional, with the coupling's operator by our own code. Each isotope below has VASP's error in a for the worst test with s-like spin, and for the worst with pure p or d spin, whose a comes from polarisation alone, where there was such a test. Those errors are percentages of the all-electron HSE06 value, and a positive one lies on the side away from zero. With p or d spin, much of r²SCAN's and PBEsol's difference from HSE06 in a is this error in the core's treatment, so b and the atoms' spins compare the functionals more fairly. The field gradients weren't tested in that way. Quadrupole couplings of B, Zn, Ga, Ge and In may be somewhat off. Searching 47 defects again, with three times the random moves, found a state that was over 0.1 eV lower at 5 of their 154 stable charges (3%), all in oxides.", "definitions": "Couplings are for H = S·A·I, with the state's whole spin S, and include the sign of the isotope's magnetic moment. The isotropic part a is the contact term. The axial part b is half of the dipolar principal value of largest size, so an axial tensor has a + 2b along its axis and a − b across it. At g = 2, 28.0 MHz splits a line by 1 mT. Vzz is the electric field gradient's principal value of largest size, and η is |Vxx − Vyy|/|Vzz|. In the methods other than HSE06, b and Vzz are from the principal values whose axes lie nearest to HSE06's. An atom's spin is the net spin, in electrons, of all the space that is nearer to it than to any other atom, so a vacancy's is shared among its neighbours. The parts by angular momentum are those within its PAW sphere, which misses much of a diffuse orbital and can take in some of a neighbour's. Places are in Å from the defect's middle. They and the axes are in the Cartesian frame of the primitive cell below. A small v is a vacancy.", "notes": ["Spin lies in the d shell of Co. Except in high-spin d⁵ and octahedral d³, the missing orbital term can change its couplings by up to a factor of three, or even their sign.", "No mesh was run in this host to show the one k-point's error. In most centres in 4H-SiC a mesh moves some shell's coupling by over a tenth in PBEsol, so some here are probably as rough."], "structure_in_HSE06": {"in_words": "One Co lies on a 4-fold site of Si, with 4 C at 2.02 Å.", "atoms_as_element_x_y_z_spin": ["Co 0.00 0.00 0.00 2.46", "C -1.17 1.17 -1.17 0.05", "C 1.17 1.17 1.17 0.05", "C 1.17 -1.17 -1.17 0.05", "C -1.17 -1.17 1.17 0.05"]}, "spin_on_all_atoms_by_element": {"HSE06": {"C": 0.34, "Co": 2.46, "Si": 0.2}, "DD-PBE0": {"C": 0.44, "Co": 2.29, "Si": 0.27}, "r²SCAN": {"C": 0.52, "Co": 2.15, "Si": 0.33}, "PBEsol": {"C": 0.79, "Co": 1.42, "Si": 0.79}}, "isotopes": {"⁵⁹Co": {"I": "7/2", "γ/2π_MHz/T": 10.077, "Q_barn": 0.42, "natural_abundance_percent": 100.0, "tests_on_radicals": {"with pure d spin": {"all_electron_a_in_HSE06_MHz": -307, "VASP's_error_percent": {"HSE06": 6, "r²SCAN": 34, "PBEsol": 7}}}}, "¹³C": {"I": "1/2", "γ/2π_MHz/T": 10.708, "natural_abundance_percent": 1.07, "tests_on_radicals": {"with s-like spin": {"all_electron_a_in_HSE06_MHz": 288, "VASP's_error_percent": {"HSE06": 1, "r²SCAN": 9, "PBEsol": 5}}, "with pure p spin": {"all_electron_a_in_HSE06_MHz": 83.2, "VASP's_error_percent": {"HSE06": 5, "r²SCAN": 40, "PBEsol": 19}}, "VASP's_error_in_b_in_HSE06_percent": 3}}, "²⁹Si": {"I": "1/2", "γ/2π_MHz/T": -8.465, "natural_abundance_percent": 4.6832, "tests_on_radicals": {"with s-like spin": {"all_electron_a_in_HSE06_MHz": -416, "VASP's_error_percent": {"HSE06": 1, "r²SCAN": -5, "PBEsol": 2}}, "with pure p spin": {"all_electron_a_in_HSE06_MHz": -145, "VASP's_error_percent": {"HSE06": 3, "r²SCAN": -15, "PBEsol": 8}}, "VASP's_error_in_b_in_HSE06_percent": -1}}}, "about_the_shells": "No symmetry was imposed on the runs. The approximate point group has those of the crystal's operations that keep the nearby atoms within 0.07 Å (0.2 Å in a flexible network, if its bonds match), and the main spins and their couplings within 15%, in HSE06 or on a mesh if one was run. Spins and tensors are averaged over it, since the supercell and its k-point often have less symmetry than the defect. Where they split like nuclei by more than that, the group found is too low. A shell is the nuclei of one element that lie about as far from the defect's middle and whose principal values match within about 5% of the largest, by symmetry or by chance. Its values are their mean, and its place, neighbours and axis are those of one of them. Only the defect's own atoms, those with the most spin and the most strongly coupled are given, and none that lies nearly as close to the defect's image in the next cell. The values are for one frozen structure, whose spin can be gathered on fewer atoms than ESR finds. A real centre that hops or tunnels between like distortions shows their average, and one on another of the host's sites may differ.", "approximate_point_group": "Td", "shells": [{"nucleus": "⁵⁹Co", "count": 1, "role": "the defect's own and the one with the most spin in HSE06", "place_Å": "0.00 0.00 0.00", "neighbours": "4 C at 2.02 Å", "spin_on_each_atom": {"HSE06": 2.465, "DD-PBE0": 2.292, "r²SCAN": 2.15, "PBEsol": 1.424}, "spin_in_its_sphere_in_HSE06": {"s": 0.014, "p": 0.108, "d": 2.244}, "isotropic_a_MHz": {"DD-PBE0": -74.6, "r²SCAN": -55.4}, "core's_part_of_a_in_HSE06_MHz": -194, "axial_b_MHz": {"HSE06": 0.0, "DD-PBE0": 0.0, "r²SCAN": 0.0, "PBEsol": 0.0}, "quadrupole_coupling_eQVzz/h_MHz": {"HSE06": 0.0, "DD-PBE0": 0.0, "r²SCAN": 0.0, "PBEsol": 0.0}}, {"nucleus": "¹³C", "count": 12, "place_Å": "3.29 -1.09 -3.29", "from_the_nearest_atom_with_the_most_spin_Å": 4.77, "neighbours": "4 Si at 1.87 to 1.90 Å", "spin_on_each_atom": {"HSE06": 0.007, "DD-PBE0": 0.009, "r²SCAN": 0.01, "PBEsol": 0.013}, "spin_in_its_sphere_in_HSE06": {"s": 0.001, "p": 0.004}, "isotropic_a_MHz": {"DD-PBE0": 3.67, "r²SCAN": 4.63}, "core's_part_of_a_in_HSE06_MHz": -0.19, "axial_b_MHz": {"HSE06": 0.37, "DD-PBE0": 0.41, "r²SCAN": 0.43, "PBEsol": 0.45}, "principal_values_in_HSE06_MHz": [3.63, 2.54, 2.5], "axis_of_b_in_HSE06": "0.67 -0.32 -0.67"}, {"nucleus": "¹³C", "count": 4, "place_Å": "1.17 1.17 1.17", "from_the_nearest_atom_with_the_most_spin_Å": 2.02, "neighbours": "3 Si at 1.82 Å and 1 Co at 2.02 Å", "spin_on_each_atom": {"HSE06": 0.05, "DD-PBE0": 0.067, "r²SCAN": 0.077, "PBEsol": 0.101}, "spin_in_its_sphere_in_HSE06": {"p": 0.014}, "isotropic_a_MHz": {"DD-PBE0": -1.44, "r²SCAN": 0.26}, "core's_part_of_a_in_HSE06_MHz": -1.23, "axial_b_MHz": {"HSE06": 1.92, "DD-PBE0": 2.25, "PBEsol": 2.87}, "principal_values_in_HSE06_MHz": [-3.44, -3.44, 2.33], "axis_of_b_in_HSE06": "0.58 0.58 0.58"}, {"nucleus": "²⁹Si", "count": 12, "place_Å": "2.17 -0.02 -2.17", "from_the_nearest_atom_with_the_most_spin_Å": 3.07, "neighbours": "4 C at 1.82 to 1.90 Å", "spin_on_each_atom": {"HSE06": 0.014, "DD-PBE0": 0.017, "r²SCAN": 0.017, "PBEsol": 0.024}, "spin_in_its_sphere_in_HSE06": {"s": 0.001, "p": 0.001, "d": 0.004}, "isotropic_a_MHz": {"DD-PBE0": -2.17, "r²SCAN": -1.79}, "axial_b_MHz": {"HSE06": -0.34, "DD-PBE0": -0.28, "r²SCAN": -0.22, "PBEsol": -0.07}, "principal_values_in_HSE06_MHz": [-2.91, -2.03], "axis_of_b_in_HSE06": "0.71 0.07 -0.71"}, {"nucleus": "¹³C", "count": 12, "place_Å": "-1.09 -3.27 -1.09", "from_the_nearest_atom_with_the_most_spin_Å": 3.61, "neighbours": "4 Si at 1.87 to 1.90 Å", "spin_on_each_atom": {"HSE06": 0.003, "DD-PBE0": 0.003, "r²SCAN": 0.004, "PBEsol": 0.006}, "spin_in_its_sphere_in_HSE06": {"p": 0.001}, "isotropic_a_MHz": {"DD-PBE0": -0.11, "r²SCAN": 0.17}, "core's_part_of_a_in_HSE06_MHz": -0.09, "axial_b_MHz": {"HSE06": 0.34, "DD-PBE0": 0.32, "r²SCAN": 0.31, "PBEsol": 0.2}, "principal_values_in_HSE06_MHz": [-0.59, -0.5, 0.47], "axis_of_b_in_HSE06": "0.24 0.94 0.24"}, {"nucleus": "¹³C", "count": 4, "place_Å": "-3.27 -3.27 -3.27", "from_the_nearest_atom_with_the_most_spin_Å": 5.66, "neighbours": "4 Si at 1.88 to 1.89 Å", "spin_on_each_atom": {"HSE06": 0.001, "DD-PBE0": 0.001, "r²SCAN": 0.001, "PBEsol": 0.003}, "isotropic_a_MHz": {"DD-PBE0": 0.62, "r²SCAN": 0.97}, "core's_part_of_a_in_HSE06_MHz": 0.0, "axial_b_MHz": {"HSE06": 0.09, "DD-PBE0": 0.08, "r²SCAN": 0.08, "PBEsol": 0.06}, "principal_values_in_HSE06_MHz": [0.55, 0.29, 0.29], "axis_of_b_in_HSE06": "0.58 0.58 0.58"}], "agreement_between_methods": {"about": "Each is against HSE06. The overlap is 1 − Σ|s − s′|/Σ(|s| + |s′|) over all atoms, and is 1 where their spins are the same. The counts and the mean are over the shells above that have a principal value of 5 MHz or more in HSE06, and the mean is of the changes' sizes, in the principal value whose axis lies nearest to that of HSE06's largest.", "DD-PBE0": {"overlap_of_the_atoms'_spins": 0.94, "shells_with_the_same_sign_of_a": "1 of 1", "mean_change_in_the_largest_principal_value_percent": 10}, "r²SCAN": {"overlap_of_the_atoms'_spins": 0.9, "shells_with_the_same_sign_of_a": "1 of 1", "mean_change_in_the_largest_principal_value_percent": 33}, "PBEsol": {"overlap_of_the_atoms'_spins": 0.65, "shells_with_the_same_sign_of_a": "1 of 1", "mean_change_in_the_largest_principal_value_percent": 55}}, "host_crystal": {"space_group": "F-43m", "primitive_cell_Å": ["2.1783 -2.1783 0.0000", "-2.1783 0.0000 -2.1783", "2.1783 2.1783 0.0000"], "supercell_matrix": [[-3, 0, 3], [-3, 0, -3], [-3, -6, -3]], "nearest_image_Å": 13.1}, "run_times": ["a rough start in PBEsol or PBEsol+U, an HSE06 relaxation, and the couplings in HSE06 and then in the three other methods, in VASP (216 atoms): 4,854 s on 16 vCPUs (Intel Xeon)."]}